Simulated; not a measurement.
{"formula": "Fr2K4Zn2O5", "space_group": "C2/m", "property": "electric field gradients and quadrupole couplings", "method": {"name": "r²SCAN", "program": "dft", "known_error": "In our tests on 74 crystals, 83 quadrupole couplings of various elements lay typically 10% from the measured ones, and within 25% four times in five, though small ones can be far off."}, "notes": ["The gradients are for atoms at rest. Vzz is the tensor's principal value of largest size. A coupling is the size of eQVzz/h, for the isotope's tabulated quadrupole moment Q (Stone, IAEA, INDC(NDS)-0833, 2021). A site's number counts its element's sites in the structure's order.", "We haven't compared a gradient at Fr with measurement, so the known error doesn't cover it.", "The values leave out spin–orbit coupling.", "The remaining notes are on the crystal's structure and ground state.", "Nearly all the compounds of Fr from which the hull is built are copies of like elements' compounds, so a missing competing phase is likelier than usual.", "The gap of an oxide of Zn, Cd, In or tetravalent Sn in r²SCAN is often half the real one."], "caution": "Some of these results are doubtful; see the notes after them.", "structure": {"cell": {"a": 7.025, "b": 11.461, "c": 6.927, "beta": 89.5}, "sites": [["Fr", "4i", 0.3261, 0, 0.2963], ["K", "4g", 0, 0.2315, 0], ["K", "4h", 0, 0.2254, 0.5], ["Zn", "4i", 0.199, 0, 0.806], ["O", "2a", 0, 0, 0], ["O", "8j", 0.2123, 0.3534, 0.2707]], "relaxed_in": "r²SCAN", "starting_structure": "a guess, made by putting other elements into another crystal's structure, with its cell estimated from like compounds, by learned potentials and a fit to DFT's volumes"}, "values": {"sites": {"Fr": {"Vzz_1e21_V_per_m2": -25.8, "asymmetry": 0.41}, "K1": {"Vzz_1e21_V_per_m2": -1.43, "asymmetry": 0.37, "isotope": "39K", "quadrupole_coupling_size_MHz": 2.09, "highest_NQR_line_MHz": 1.07}, "K2": {"Vzz_1e21_V_per_m2": 2.34, "asymmetry": 0.92, "isotope": "39K", "quadrupole_coupling_size_MHz": 3.41, "highest_NQR_line_MHz": 1.93}, "Zn": {"Vzz_1e21_V_per_m2": 20.3, "asymmetry": 0.28, "Vzz_axis": "at 89° to its shortest bond (to O)", "isotope": "67Zn", "quadrupole_coupling_size_MHz": 60.0, "highest_NQR_line_MHz": 17.7}, "O1": {"Vzz_1e21_V_per_m2": 8.57, "asymmetry": 0.52, "isotope": "17O", "quadrupole_coupling_size_MHz": 5.3, "highest_NQR_line_MHz": 1.52}, "O2": {"Vzz_1e21_V_per_m2": 5.29, "asymmetry": 0.51, "isotope": "17O", "quadrupole_coupling_size_MHz": 3.27, "highest_NQR_line_MHz": 0.938}}}, "ground_state": {"method": "r²SCAN", "program": "dft", "energy_above_hull_meV_per_atom": 0, "magnetic_order": "none"}, "notes_on_the_results": {"notes": ["Where the asymmetry is near 1, Vzz's sign and axis say little."]}, "run_times": {"this_property": ["r²SCAN single point with electric field gradients (13 atoms, 144 k-points): 41 s on 4 vCPUs (Intel Xeon)."]}}